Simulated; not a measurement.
{"formula": "KCuFeS2", "space_group": "I-4m2", "property": "magnetic ordering temperature, exchange couplings and magnons", "method": {"name": "r²SCAN fit to collinear orders' energies, with a classical Monte Carlo", "program": "The DFT code and UppASD 6.0.2", "known_error": "On insulators in our tests, it came within a quarter of the measured ordering temperature for 8 of 17, and was mostly too high."}, "notes": ["The couplings are from the energies of collinear orders, with the relaxed crystal held. 14 runs were made, in cells of up to 20 atoms. The k-meshes have 48 to 128 points. The order's distortion, which is averaged out of the structure, is left out of these runs too. It lowers the calculated order, so the model can understate that order's stability and its ordering temperature.", "The Curie–Weiss temperature is much rougher than an ordering temperature, and can have the wrong sign where couplings compete.", "A coupling's neighbours are the number of such pairs that an atom of its first site has, on average.", "With the same couplings, quantum spins S would have mean-field and Curie–Weiss temperatures (S + 1)/S times as large as these classical ones.", "For Cr, Mn, Fe and Ni, r²SCAN's couplings are about 1.2 to 2.2 times too strong (judging by Alaei et al., arXiv:2504.15764). Classical spins order too low, which partly hides that in the temperature.", "The remaining notes are on the crystal's structure and ground state.", "r²SCAN's large moments can open a gap in a chalcogenide or pnictide of Fe, Co or Ni that is really a metal, as FeSe is, though a real gap may also be over twice as wide.", "r²SCAN can choose the wrong magnetic order, or give one to a crystal that really has none."], "caution": "Some of these results are doubtful; see the notes after them.", "values": {"neel_temperature_K": 21, "mean_field_temperature_K": 68, "curie_weiss_temperature_K": -108, "model_keeps_the_order": true, "magnon_bandwidth_meV": 8.8, "fastest_magnon_speed_km_per_s": 3.4, "mean_spins_with_what_they_induce_μB": {"Fe": 4.0}, "chief_couplings": [{"pair": "Fe–Fe", "distance_Å": 3.9, "neighbours": 4, "spins": "opposed", "J_meV": -5.39}, {"pair": "Fe–Fe", "distance_Å": 5.51, "neighbours": 4, "spins": "parallel", "J_meV": -0.51}, {"pair": "Fe–Fe", "distance_Å": 7.09, "neighbours": 8, "spins": "half opposed", "J_meV": -0.32}, {"pair": "Fe–Fe", "distance_Å": 7.79, "neighbours": 4, "spins": "parallel", "J_meV": -0.46}]}, "structure": {"cell": {"a": 3.897, "c": 13.057}, "sites": [["K", "2a", 0, 0, 0], ["Cu", "2c", 0, 0.5, 0.25], ["Fe", "2d", 0, 0.5, 0.75], ["S", "4e", 0, 0, 0.3514]], "relaxed_in": "r²SCAN", "starting_structure": "a calculated one from the Alexandria database"}, "ground_state": {"method": "r²SCAN", "program": "dft", "energy_above_hull_meV_per_atom": 50, "magnetic_order": "antiferromagnetic"}, "notes_on_the_results": {"notes": ["They are fitted to E = −Σ J e·e over pairs of unit vectors, so a positive J favours parallel spins. There are 4 couplings, out to 7.8 Å, which take in those of longer bonds. The fit misses the energies by 0.45 meV per spin, where those energies span 23 meV per spin. So large a misfit could hide weak couplings that matter, so the results are rough.", "All of one atom's couplings add up to: Fe +17.7 meV. In such a sum each counts as positive where it favours this order. In the model, parallel spins lie 23 meV per spin above this order, with the structure held.", "In the model this order is stable against every small turn, so no spiral, canting or other order lies lower.", "In one direction its order has next to no stiffness, since its layers or chains are hardly coupled or since couplings cancel, and a lone layer or chain of such spins never quite orders. So the Monte Carlo's figure is only an estimate: the temperature at which the order spreads across the finite sample that was simulated, or across one of its layers. Whether and where the real crystal orders would depend on its anisotropy and on quantum fluctuations, which are left out.", "The magnons are from linear spin-wave theory without anisotropy. The long waves' speed in the slowest direction couldn't be settled.", "The remaining notes are on the crystal's structure and ground state.", "In its magnetic order, a distortion strains the crystal by up to 0.3%, which is averaged out in the structure that is given."]}, "run_times": {"this_property": ["r²SCAN single point, 6 runs (10 atoms, spin-polarised): from 29 s (128 k-points) to 1.8 min (120 k-points) on 4 vCPUs (Intel Xeon), summing to 5.4 min.", "r²SCAN single point, 8 runs (20 atoms, spin-polarised): from 12 s (48 k-points) to 41 s (54 k-points) on 16 vCPUs, summing to 3.5 min.", "UppASD, classical Heisenberg Monte Carlo temperature scan with the model's ground state and spin waves (2 spins and 20 couplings per cell, supercells of some thousands of spins): 27 s on 16 vCPUs (AMD EPYC).", "Together these used 85 vCPU-minutes."]}}